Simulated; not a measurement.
{"material": "amorphous SiO₂/largely crystalline HfO₂ with an oxide layer of 75% Ca and 25% Li", "family": "dipole layers between amorphous silica and largely crystalline hafnia", "design": {"dopant": "Ca", "codopant": "Li", "share": 25}, "added_cations_1e14_per_cm2": {"Ca": 5.44, "Li": 1.81}, "method": "Learned potentials made this structure. NEP89 quenched the two films, and PET-MAD relaxed them, and then, with every mass set to 25 u, melted the middle of the stack at 5000 K, held it at 3200 K for 4.5 ps, cooled it to 1400 K in 9 ps and then to 100 K, and relaxed it. r²SCAN at 500 eV (PAW, Γ point, dipole correction) then relaxed it for up to 12 steps, towards 0.12 eV/Å. Atoms tagged 0 stayed where the potentials put them, and those tagged 2 moved as one body. The undoped stacks' and crystalline oxides' values were calculated beforehand in the DFT code, with the same PAW files. A threshold shift is the vacuum step of a blank, which is the same stack with a layer of HfO₂, less this stack's.", "check_against_measurements": "This method missed its check: for six elements, differences between mean shifts were 0.32 V off, where 0.25 was allowed and predicting no change gives 0.44. That supports a large change's direction, and not its size. The other quantities are unchecked. No measured shift was compared for Ca. No measured shift was compared for Li.", "limits": "There is no silicon channel, gate metal or fixed charge, and the layer was put at the interface by hand. The potentials have no explicit long-range electrostatics. PET-MAD's energies favour large dipoles more than r²SCAN's do, so it probably exaggerates differences between layers. The slab's free faces can set its gap. The melt's height is fixed by an assumed volume for each oxide, which the added thickness mostly repeats.", "note": "This is one small glass. Its step scatters from glass to glass by 0.6 to 1.2 V, depending on the layer, so only the mean of many is a prediction. A state's shares are as the DFT code divides it among the atoms, and another division would give other shares.", "zero_of_the_shifts": "The blank only adds HfO₂ to HfO₂, which should shift nothing, yet its vacuum step lies 0.26 ± 0.05 V from that of the stack with no layer, for an unknown cause. So the zero of these shifts is unsure by about that much, and those from the blank were mostly more negative than the measured ones.", "threshold_shift_of_all_cells_V": {"mean": -0.834, "standard_error": 0.082, "cells": 124, "mean_from_the_stack_with_no_layer": -0.563}, "r2SCAN": {"vacuum_step_hafnia_less_silica_eV": -0.185, "slab_gap_eV": 4.585, "highest_filled_state_shares": {"O": 0.95, "Si": 0.01, "Hf": 0.03, "Ca": 0.01, "Li": 0.0}, "lowest_empty_state_shares": {"O": 0.48, "Si": 0.04, "Hf": 0.34, "Ca": 0.11, "Li": 0.02}, "threshold_shift_V": -1.592, "largest_force_left_eV_per_angstrom": 0.096, "dopants": {"Ca": {"effective_coordination_number": 5.24, "oxygen_bond_angstrom": 2.347, "share_of_its_oxygens_on_Si": 0.64, "share_of_its_oxygens_on_Hf": 0.56}, "Li": {"effective_coordination_number": 2.71, "oxygen_bond_angstrom": 1.909, "share_of_its_oxygens_on_Si": 0.67, "share_of_its_oxygens_on_Hf": 0.5}}, "Si_O_Si_bridges": 41, "oxygens_on_one_Si": 14, "O_O_bonds": 0}, "structure_from_the_learned_potentials": {"cell_angstrom": [10.5, 10.5, 29.0], "elements": "O O Si O Si Si Si O O O O Si O O O O O O O Si O Si O Si O Si Si O O Si O Si O O O O O Si O O Si O Si Si O O Si O O O O Si Si O O O Si O Si O O O O O O O O Si O Si Si O O O O O Hf O O Hf Hf Hf O O Hf O O O O O Hf O O Hf Hf Hf Hf O O O O O Hf O Hf O O O Hf O O O O O O O Hf Hf Hf Hf Hf O Hf Hf O O O O O O Hf O O Hf O O O Hf O O Hf O O O Ca Li O Ca Ca Ca O O Li O Ca Ca O O O", "tags": "101011100100100101101010100100100100001110111010000001001110011101100010112121111111211222211212121111211221211222221111112121111111211112211111111111111111111", "positions_angstrom": [[6.49, 0.183, 11.019], [4.858, 1.587, 7.893], [5.011, 6.844, 9.831], [4.294, 5.002, 6.972], [6.685, 1.747, 11.19], [0.548, 2.992, 12.462], [5.151, 5.864, 14.334], [9.667, 4.363, 6.376], [8.791, 8.791, 8.519], [10.154, 1.622, 12.42], [9.619, 6.216, 8.039], [8.195, 3.984, 6.997], [4.116, 5.93, 10.836], [8.882, 0.385, 5.425], [7.023, 5.058, 6.641], [7.872, 4.999, 10.897], [2.601, 3.229, 6.16], [3.505, 1.132, 10.224], [10.202, 4.251, 11.881], [2.325, 1.642, 6.261], [3.012, 8.203, 11.484], [7.65, 1.052, 6.271], [1.971, 1.117, 15.15], [9.894, 7.629, 8.776], [1.176, 0.073, 11.027], [5.708, 5.776, 7.228], [1.197, 8.036, 6.5], [8.013, 3.977, 13.368], [0.794, 8.129, 8.097], [0.125, 5.529, 6.946], [5.852, 7.949, 10.604], [8.999, 10.402, 8.525], [2.305, 1.253, 7.864], [4.631, 6.95, 13.218], [0.942, 1.291, 5.518], [7.701, 0.554, 7.823], [5.988, 5.991, 8.816], [3.509, 1.893, 8.771], [8.198, 2.392, 10.932], [6.21, 2.106, 12.716], [3.388, 6.743, 12.082], [0.524, 9.231, 5.647], [2.468, 10.346, 14.256], [2.397, 1.085, 11.432], [9.679, 1.114, 15.561], [8.339, 3.732, 8.594], [6.579, 3.31, 13.734], [3.242, 3.494, 8.78], [4.696, 9.592, 7.337], [5.389, 7.23, 6.567], [7.774, 2.646, 6.218], [4.857, 0.524, 6.636], [4.173, 8.086, 7.244], [6.092, 2.946, 10.129], [3.883, 7.493, 8.738], [3.593, 0.827, 5.652], [7.608, 3.632, 10.031], [6.523, 6.269, 15.119], [8.766, 4.918, 12.274], [1.544, 5.079, 7.606], [6.196, 0.616, 5.737], [9.429, 9.575, 12.333], [2.103, 6.103, 12.761], [10.04, 7.556, 10.353], [0.556, 6.672, 5.879], [9.284, 0.247, 10.065], [1.056, 3.327, 13.94], [10.387, 0.167, 6.005], [2.803, 8.039, 6.384], [2.924, 4.26, 7.375], [10.1, 0.267, 11.526], [10.269, 0.291, 7.615], [4.946, 2.806, 20.286], [8.388, 1.158, 20.724], [6.013, 4.574, 21.752], [4.63, 2.746, 16.835], [1.738, 6.32, 22.728], [4.931, 6.321, 20.332], [1.951, 3.052, 17.075], [1.389, 6.288, 19.058], [6.497, 6.601, 17.264], [3.602, 4.443, 17.134], [9.851, 9.766, 17.947], [8.454, 7.98, 20.789], [9.423, 1.071, 22.506], [7.634, 9.727, 19.222], [0.354, 1.014, 19.477], [6.011, 1.073, 21.759], [8.209, 2.821, 22.853], [3.068, 8.072, 22.69], [6.901, 6.326, 21.133], [3.128, 0.47, 12.777], [2.997, 4.566, 19.019], [1.738, 9.817, 22.732], [3.991, 8.074, 20.825], [6.902, 2.822, 21.134], [1.392, 2.693, 19.057], [8.207, 6.316, 22.849], [5.426, 4.941, 17.731], [7.379, 6.553, 19.09], [2.893, 1.044, 18.964], [2.967, 8.027, 18.895], [9.425, 4.572, 22.493], [10.44, 7.196, 15.046], [6.573, 3.117, 17.194], [3.064, 1.069, 22.679], [10.486, 2.813, 21.79], [0.51, 4.46, 19.55], [6.901, 9.823, 21.137], [8.451, 4.667, 20.724], [2.458, 6.334, 20.863], [8.207, 9.817, 22.859], [10.486, 6.319, 21.793], [10.485, 9.817, 21.801], [6.011, 8.073, 21.76], [0.698, 4.566, 23.566], [4.017, 4.564, 20.865], [3.973, 1.059, 20.812], [3.206, 8.032, 16.815], [9.07, 4.488, 18.734], [0.389, 2.571, 15.732], [10.111, 4.516, 15.625], [9.423, 8.072, 22.502], [8.967, 8.057, 18.76], [3.066, 4.573, 22.678], [3.651, 9.57, 15.119], [9.952, 6.261, 18.244], [2.468, 9.782, 20.862], [7.372, 1.267, 17.292], [7.449, 3.058, 19.112], [8.896, 6.051, 15.303], [4.944, 9.821, 20.284], [0.698, 1.072, 23.575], [8.779, 0.904, 18.663], [5.098, 7.981, 17.178], [3.91, 5.697, 15.41], [8.24, 7.57, 16.741], [1.737, 2.818, 22.726], [0.697, 8.066, 23.573], [0.436, 8.08, 19.547], [1.378, 9.809, 19.049], [9.911, 2.756, 17.927], [7.881, 4.792, 16.996], [2.47, 2.801, 20.868], [0.373, 7.753, 12.598], [2.186, 8.281, 9.791], [1.293, 9.342, 13.922], [1.506, 5.538, 14.788], [10.362, 9.453, 15.671], [7.943, 8.691, 10.897], [2.179, 6.248, 17.111], [1.915, 9.548, 17.121], [7.891, 1.218, 15.512], [5.398, 4.42, 13.632], [4.823, 9.456, 11.997], [3.501, 0.879, 16.784], [6.813, 2.732, 15.198], [8.924, 6.294, 13.102], [1.854, 2.6, 11.559]]}, "structure_after_r2SCAN": {"cell_angstrom": [10.5, 10.5, 29.0], "elements": "O O Si O Si Si Si O O O O Si O O O O O O O Si O Si O Si O Si Si O O Si O Si O O O O O Si O O Si O Si Si O O Si O O O O Si Si O O O Si O Si O O O O O O O O Si O Si Si O O O O O Hf O O Hf Hf Hf O O Hf O O O O O Hf O O Hf Hf Hf Hf O O O O O Hf O Hf O O O Hf O O O O O O O Hf Hf Hf Hf Hf O Hf Hf O O O O O O Hf O O Hf O O O Hf O O Hf O O O Ca Li O Ca Ca Ca O O Li O Ca Ca O O O", "tags": "101011100100100101101010100100100100001110111010000001001110011101100010112121111111211222211212121111211221211222221111112121111111211112211111111111111111111", "positions_angstrom": [[6.436, 0.222, 11.054], [4.858, 1.587, 7.893], [5.015, 6.858, 9.829], [4.294, 5.002, 6.972], [6.615, 1.794, 11.173], [0.512, 3.106, 12.386], [5.096, 6.024, 14.226], [9.667, 4.363, 6.376], [8.791, 8.791, 8.519], [10.129, 1.728, 12.369], [9.619, 6.216, 8.039], [8.195, 3.984, 6.997], [4.09, 5.971, 10.827], [8.882, 0.385, 5.425], [7.023, 5.058, 6.641], [7.807, 5.045, 10.818], [2.601, 3.229, 6.16], [3.487, 1.152, 10.218], [10.153, 4.348, 11.78], [2.325, 1.642, 6.261], [2.964, 8.284, 11.385], [7.65, 1.052, 6.271], [1.89, 1.287, 15.062], [9.894, 7.629, 8.776], [1.134, 0.148, 11.009], [5.708, 5.776, 7.228], [1.197, 8.036, 6.5], [7.971, 4.075, 13.273], [0.794, 8.129, 8.097], [0.125, 5.529, 6.946], [5.843, 7.977, 10.592], [8.999, 10.402, 8.525], [2.305, 1.253, 7.864], [4.561, 7.135, 13.14], [0.942, 1.291, 5.518], [7.701, 0.554, 7.823], [5.988, 5.991, 8.816], [3.509, 1.893, 8.771], [8.135, 2.418, 10.921], [6.11, 2.23, 12.664], [3.329, 6.839, 12.014], [0.524, 9.231, 5.647], [2.406, 10.504, 14.21], [2.355, 1.164, 11.403], [9.586, 1.3, 15.444], [8.339, 3.732, 8.594], [6.505, 3.474, 13.627], [3.242, 3.494, 8.78], [4.696, 9.592, 7.337], [5.389, 7.23, 6.567], [7.774, 2.646, 6.218], [4.857, 0.524, 6.636], [4.173, 8.086, 7.244], [6.043, 2.966, 10.069], [3.883, 7.493, 8.738], [3.593, 0.827, 5.652], [7.557, 3.649, 10.005], [6.463, 6.465, 14.994], [8.72, 5.021, 12.184], [1.544, 5.079, 7.606], [6.196, 0.616, 5.737], [9.381, 9.674, 12.336], [2.048, 6.213, 12.701], [10.03, 7.579, 10.35], [0.556, 6.672, 5.879], [9.253, 0.283, 10.053], [0.999, 3.483, 13.857], [10.387, 0.167, 6.005], [2.803, 8.039, 6.384], [2.924, 4.26, 7.375], [10.064, 0.352, 11.516], [10.269, 0.291, 7.615], [4.862, 3.062, 20.16], [8.288, 1.406, 20.61], [5.92, 4.829, 21.634], [4.567, 2.956, 16.801], [1.645, 6.576, 22.61], [4.847, 6.577, 20.21], [1.884, 3.286, 16.953], [1.313, 6.523, 18.948], [6.437, 6.834, 17.148], [3.546, 4.659, 17.046], [9.774, 10.001, 17.845], [8.358, 8.231, 20.671], [9.33, 1.327, 22.388], [7.553, 9.97, 19.105], [0.26, 1.267, 19.378], [5.918, 1.329, 21.641], [8.116, 3.077, 22.735], [2.975, 8.327, 22.572], [6.808, 6.582, 21.015], [3.096, 0.577, 12.743], [2.912, 4.816, 18.912], [1.645, 10.073, 22.614], [3.908, 8.332, 20.724], [6.808, 3.078, 21.016], [1.316, 2.936, 18.942], [8.114, 6.571, 22.731], [5.365, 5.182, 17.616], [7.302, 6.799, 18.971], [2.796, 1.285, 18.85], [2.897, 8.283, 18.791], [9.332, 4.828, 22.375], [10.373, 7.35, 14.91], [6.501, 3.351, 17.103], [2.971, 1.325, 22.561], [10.394, 3.069, 21.672], [0.424, 4.699, 19.446], [6.808, 10.079, 21.019], [8.363, 4.928, 20.604], [2.378, 6.586, 20.75], [8.114, 10.073, 22.741], [10.393, 6.575, 21.675], [10.392, 10.073, 21.684], [5.918, 8.329, 21.642], [0.605, 4.822, 23.448], [3.932, 4.822, 20.759], [3.882, 1.315, 20.704], [3.128, 8.273, 16.746], [9.004, 4.731, 18.624], [0.291, 2.753, 15.648], [10.012, 4.69, 15.476], [9.33, 8.327, 22.384], [8.898, 8.295, 18.653], [2.973, 4.829, 22.56], [3.602, 9.756, 15.064], [9.89, 6.498, 18.117], [2.388, 10.037, 20.749], [7.297, 1.5, 17.188], [7.39, 3.305, 19.001], [8.816, 6.23, 15.194], [4.86, 10.079, 20.161], [0.605, 1.327, 23.457], [8.695, 1.136, 18.558], [5.027, 8.184, 17.039], [3.858, 5.804, 15.28], [8.183, 7.799, 16.615], [1.644, 3.074, 22.608], [0.604, 8.322, 23.456], [0.358, 8.315, 19.447], [1.284, 10.059, 18.948], [9.847, 2.994, 17.792], [7.819, 5.03, 16.876], [2.388, 3.052, 20.751], [0.345, 7.862, 12.568], [2.17, 8.34, 9.719], [1.254, 9.482, 13.86], [1.441, 5.679, 14.736], [10.253, 9.624, 15.569], [7.926, 8.716, 10.924], [2.123, 6.484, 16.996], [1.813, 9.775, 17.019], [7.786, 1.426, 15.418], [5.37, 4.621, 13.451], [4.765, 9.485, 12.02], [3.431, 1.11, 16.694], [6.69, 2.945, 15.113], [8.836, 6.426, 12.965], [1.819, 2.687, 11.488]]}, "run_times": ["melt and quench of 2 cells with the learned potential PET-MAD, 64 runs (159 atoms): 1,928 to 5,851 s each on 4 vCPUs (AMD EPYC, Intel Xeon).", "r²SCAN relaxation, 124 runs (159 atoms): 124 to 1,254 s each on 16 vCPUs (AMD EPYC, Intel Xeon).", "HSE06 single point, 4 runs (159 atoms): 362 to 1,818 s each on 16 vCPUs (AMD EPYC, Intel Xeon)."]}